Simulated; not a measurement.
{"formula": "In2AsP", "space_group": "R3m", "property": "band gap's change with temperature", "method": {"name": "the non-adiabatic theory of Allen, Heine and Cardona, with r²SCAN's electrons and harmonic phonons from displaced atoms in a supercell, and a learned potential's thermal expansion", "program": "VASP 6.6.1, with our DFT code for the Born charges, the electronic permittivity and the expansion's effect on the gap; UPET 0.3.1 for the learned potentials; phonopy 4.13.0 to test the phonons; and our own scripts for the force constants, the longest polar waves, Fröhlich's estimate and the expansion", "known_error": "In our tests on tetrahedral group IV, III–V and II–VI semiconductors, 12 slopes near 300 K were typically 12% off measurement, mostly too gentle, and 15 zero-point shifts 40% off (most against the values in Miglio et al., arXiv:2011.12765), mostly too large in size, but other crystals may err far more: in LiH the method missed nearly all of the gap's measured fall from 0 to 300 K."}, "notes": ["Each shift, and each change of the cell, is from the static crystal, whose atoms are at rest. A band edge's shift is positive upward in energy. The edges' wave vectors are the ground state's, and a real or warm crystal may order its valleys otherwise. Excitons, spin–orbit coupling and the phonons' anharmonicity are left out.", "The thermal expansion is by the quasi-harmonic approximation to first order, in the learned potential PET-OMAD, on a structure that the potential relaxed and DFT didn't. Its strains are put on the cell that is given, and DFT gives their effect on the gap.", "Such potentials' expansions are typically 10 to 20% off measurement, and sometimes far more, and they often err on which axis expands more.", "The phonons were calculated in one supercell, of 108 atoms and with one wave vector for its electrons, and interpolated to a mesh of 28×28×28, with a correction for longer polar waves.", "The interpolation has the atoms' dipoles but not their quadrupoles, which overstates the piezoelectric coupling to sound, and can steepen the gap's fall by a few hundredths of a meV/K.", "The vibrations are calculated without rVV10, in the cell that was relaxed with it.", "Fröhlich's binding, αħω, is what the field of the polar phonons alone would give a carrier at its band edge, and is only for comparison. Its mass is the square of the mean of √m over directions and over the edge's bands, a polar phonon's energy from the edge.", "The gap at 300 K is the ground state's gap plus the shift, so it has that gap's error."], "caution": "The crystal's structure or ground state is in some doubt; see the notes after the results.", "structure": {"cell": {"a": 4.23, "c": 20.728}, "sites": [["In", "3a", 0, 0, 0], ["In", "3a", 0, 0, 0.4955], ["As", "3a", 0, 0, 0.6224], ["P", "3a", 0, 0, 0.1231]], "relaxed_in": "r²SCAN+rVV10", "starting_structure": "a calculated one from the Alexandria database"}, "values": {"slope_at_300_K_meV_per_K": -0.31, "zero_point_shift_meV": -52, "shift_at_300_K_meV": -116, "change_from_0_to_300_K_meV": -64, "band_gap_at_300_K_in_r²SCAN+rVV10_eV": 0.4, "by_vibrations_at_a_fixed_lattice": {"slope_at_300_K_meV_per_K": -0.24, "zero_point_shift_meV": -32, "shift_at_300_K_meV": -87}, "by_thermal_expansion": {"slope_at_300_K_meV_per_K": -0.07, "zero_point_shift_meV": -20, "shift_at_300_K_meV": -28}, "valence_edge_at_a_fixed_lattice": {"at": "Γ", "slope_at_300_K_meV_per_K": 0.15, "zero_point_shift_meV": 20, "shift_at_300_K_meV": 54}, "conduction_edge_at_a_fixed_lattice": {"at": "Γ", "slope_at_300_K_meV_per_K": -0.09, "zero_point_shift_meV": -12, "shift_at_300_K_meV": -33}, "frohlich_coupling": {"hole": 0.22, "electron": 0.077}, "frohlich_binding_meV": {"hole": 8, "electron": 3}, "frohlich_mass_m_e": {"hole": 0.35, "electron": 0.043}, "mean_electronic_permittivity": 11.1, "mean_static_permittivity": 14.0, "mean_polar_phonon_meV": 36, "mean_phonon_meV": 22, "rms_displacement_along_one_axis_pm": {"P": {"0 K": 5.0, "300 K": 10.0}, "As": {"0 K": 4.2, "300 K": 10.3}, "In": {"0 K": 4.1, "300 K": 10.9}}, "volume_change_in_a_learned_potential_percent": {"0 K": 0.38, "300 K": 0.56}, "axes_change_at_300_K_in_a_learned_potential_percent": {"a": 0.22, "c": 0.12}}, "ground_state": {"method": "r²SCAN+rVV10", "program": "our DFT code", "energy_above_hull_meV_per_atom": 6, "band_gap_eV": 0.52, "magnetic_order": "none"}, "notes_on_the_results": {"notes": ["A second learned potential, PET-MAD, gives its own expansion, likewise of a structure that it relaxed, which moves the gap by −18 meV at 0 K and −28 meV at 300 K, with a slope of −0.067 meV/K.", "Halving that mesh moves the shifts at 0 and 300 K by 4 and 2 meV, and the slope by 0.01 meV/K.", "In VASP's runs for the vibrations, the gap between the wave vectors of the ground state's edges is 0.54 eV before any shift.", "The remaining notes are on the crystal's structure and ground state.", "At its size, the gap in r²SCAN+rVV10 is typically 20 to 40% too narrow, by our tests, and can be under half the real one."]}, "run_times": {"this_property": ["Our DFT code, r²SCAN single point (4 atoms, 392 k-points): 13 s on 4 vCPUs (AMD EPYC).", "Our DFT code, r²SCAN DFPT permittivity and Born charges with their ground state (4 atoms, 392 k-points, further k-points of its own for the field's response): 36 s on 16 vCPUs (AMD EPYC).", "The learned potential PET-OMAD, relaxation, and quasi-harmonic phonons in supercells (4-atom unit cell): 38 s on 4 vCPUs (AMD EPYC).", "Our DFT code, r²SCAN+rVV10 single point, 7 runs (4 atoms, 392 k-points): 7 to 13 s each on 4 vCPUs (AMD EPYC), summing to 57 s.", "Our DFT code, r²SCAN+rVV10 single point with band energies, 8 runs (4 atoms, 242 k-points): from 6 s (bands at 6 k-points) to 8 s (bands at 39 k-points) on 4 vCPUs (AMD EPYC), summing to 59 s.", "The learned potential PET-MAD, relaxation, and quasi-harmonic phonons in supercells (4-atom unit cell): 51 s on 4 vCPUs (AMD EPYC)."]}}